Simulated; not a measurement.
{"material": "Li(110) on Ti-ended Ti₅Si₃(0001) (Mn₅Si₃ structure)", "family": "metal films on silicides and a germanide", "design": {"metal": "Li(110)", "substrate": "Ti5Si3(0001):Ti"}, "interface": "Li(110) on Ti-ended Ti₅Si₃(0001) (Mn₅Si₃ structure)", "metal_structure": "bcc", "model": "A clean film on a clean face, at 0 K. It is strained to a common cell with at least six of its atoms to a layer, and never to a smaller one or a multiple of that, even where the two lattices match, so it usually meets the face at many different sites. The work of adhesion is the work to part them, or twice the metal's surface energy if that is less. The contact angle follows from it by the Young–Dupré equation.", "method": "r²SCAN+rVV10 with PAW at 450 eV, in the DFT code. The learned potential PET-MAD searched for the face's reconstruction and the film's placing, and DFT relaxed the lowest that it found, with the ceramic's lower half held and the film's outer layers rigid. There is no dipole correction. Each material's crystal and surface energy, and an insulator's band edges, were calculated once beforehand, and aren't among this design's timed runs.", "check_against_measurements": {"summary": "No measurement of wetting was found for these crystals, so the values are unchecked. On insulating oxides and halides, the same method's changes were 0.73 J/m² off, against 0.84 for predicting none.", "properties": {}}, "warnings": ["This face's ending names its highest atoms, or an ionic crystal's highest cation, which needn't make up its whole outer plane."], "caution": "Some of these results are doubtful; see the notes after them.", "work_of_adhesion_J_per_m2": 1.1, "work_to_part_J_per_m2": 1.9, "work_to_part_before_sides_relax_J_per_m2": 2.29, "work_to_part_by_PET_MAD_J_per_m2": 1.69, "given_back_as_sides_relax_J_per_m2": {"film": 0.37, "ceramic": 0.02}, "contact_angle_degrees": 0, "metal_surface_energy_J_per_m2": 0.55, "ceramic_surface_energy_mean_of_both_faces_J_per_m2": 2.35, "first_layer_above_highest_ceramic_atom_angstrom": 1.33, "first_layer_to_nearest_ceramic_atom": {"Li–Ti": {"least_angstrom": 2.76, "mean_angstrom": 2.89, "film_atoms": 11, "film_atoms_near_the_least": 11, "near_means_within_angstrom": 0.35}, "Li–Si": {"least_angstrom": 2.56, "mean_angstrom": 2.88, "film_atoms": 11, "film_atoms_near_the_least": 6, "near_means_within_angstrom": 0.35}}, "in_the_top_angstrom_of_a_cell_of_the_bare_face": "2 Ti", "area_angstrom2": 95.7, "film_principal_strains": [0.0424, -0.0224], "angle_as_laid_between_film_shortest_in_plane_bond_and_face_shortest_repeat_degrees": 10.9, "k_mesh": [4, 2, 1], "crystals": ["Ti₅Si₃ is indexed in P63/mcm, with a = 7.432 Å, c = 5.100 Å, as DFT relaxed it. It started from the Crystallography Open Database's entry 1541130, which PET-MAD relaxed first."], "structure_relaxed_by_PET_MAD": {"cell_angstrom": [[-3.716, 6.436, 0.0], [-11.148, -6.436, 0.0], [0.0, 0.0, 28.693]], "elements": ["Ti", "Ti", "Ti", "Ti", "Ti", "Ti", "Si", "Si", "Si", "Si", "Si", "Si", "Ti", "Ti", "Ti", "Ti", "Ti", "Ti", "Ti", "Ti", "Ti", "Ti", "Si", "Si", "Si", "Si", "Si", "Si", "Ti", "Ti", "Ti", "Ti", "Ti", "Ti", "Ti", "Ti", "Ti", "Ti", "Si", "Si", "Si", "Si", "Si", "Si", "Ti", "Ti", "Ti", "Ti", "Ti", "Ti", "Ti", "Ti", "Ti", "Ti", "Si", "Si", "Si", "Si", "Si", "Si", "Ti", "Ti", "Ti", "Ti", "Li", "Li", "Li", "Li", "Li", "Li", "Li", "Li", "Li", "Li", "Li", "Li", "Li", "Li", "Li", "Li", "Li", "Li", "Li", "Li", "Li", "Li", "Li", "Li", "Li", "Li", "Li", "Li", "Li", "Li", "Li", "Li", "Li", "Li", "Li", "Li", "Li", "Li", "Li", "Li", "Li", "Li", "Li", "Li"], "positions_angstrom": [[-5.559, 0.001, 5.673], [-12.991, 0.001, 5.673], [-4.653, 4.814, 5.672], [-8.369, -1.622, 5.672], [-12.084, -4.812, 5.672], [-8.368, 1.624, 5.672], [-2.872, 0.001, 5.5], [-10.304, 0.001, 5.5], [-5.994, 2.489, 5.5], [-9.71, -3.947, 5.5], [-13.426, -2.487, 5.503], [-5.994, -2.487, 5.503], [-3.716, 2.146, 6.614], [-11.147, 2.146, 6.614], [-3.714, -2.144, 6.614], [-11.146, -2.144, 6.614], [-1.835, 0.001, 8.087], [-9.267, 0.001, 8.087], [-6.514, 1.591, 8.088], [-10.23, -4.845, 8.088], [-13.945, -1.59, 8.089], [-6.513, -1.59, 8.089], [-4.486, 0.0, 8.052], [-11.918, 0.0, 8.052], [-5.188, 3.886, 8.053], [-8.904, -2.55, 8.053], [-12.62, -3.885, 8.052], [-8.904, 2.551, 8.052], [-3.716, -2.145, 9.327], [-11.148, -2.145, 9.327], [-3.716, 2.145, 9.327], [-7.432, -4.291, 9.327], [-5.566, -0.001, 10.624], [-13.006, -0.001, 10.624], [-4.64, 4.827, 10.608], [-8.359, -1.604, 10.624], [-0.93, 1.612, 10.631], [-8.362, 1.613, 10.621], [-2.918, -0.004, 10.61], [-10.358, 0.0, 10.617], [-5.966, 2.535, 10.612], [-9.685, -3.901, 10.622], [-2.256, 3.901, 10.617], [-5.972, -2.532, 10.617], [-3.709, 2.122, 11.949], [-11.147, 2.148, 11.956], [-3.724, -2.143, 11.947], [-11.159, -2.148, 11.957], [-1.832, -0.01, 13.08], [-9.276, 0.006, 13.086], [-6.509, 1.578, 13.055], [-10.231, -4.837, 13.092], [-2.791, 4.837, 13.087], [-6.512, -1.589, 13.093], [-4.474, -0.015, 13.296], [-11.927, 0.006, 13.269], [-5.181, 3.883, 13.176], [-8.904, -2.54, 13.255], [-1.492, 2.542, 13.305], [-8.9, 2.559, 13.265], [-7.357, 4.236, 14.539], [-11.128, -2.135, 14.521], [-3.812, 2.173, 14.543], [-11.159, 2.164, 14.526], [-13.112, -2.96, 16.217], [-13.294, -0.105, 15.541], [-15.673, -1.592, 15.555], [-15.667, 1.229, 15.474], [-18.056, -0.055, 16.235], [-19.324, -5.018, 15.491], [-20.665, 0.065, 15.528], [-20.73, -2.725, 16.251], [-21.793, -6.318, 16.291], [-23.145, -1.357, 15.556], [-13.327, 2.713, 16.282], [-10.496, -1.681, 18.238], [-12.64, 0.72, 18.345], [-13.724, -1.93, 18.463], [-15.333, 2.034, 18.308], [-16.247, -0.75, 18.309], [-17.216, -3.575, 17.108], [-18.567, 1.696, 18.225], [-19.202, -1.789, 18.3], [-20.435, -4.852, 18.315], [-21.738, -0.105, 18.232], [-22.669, -2.975, 18.313], [-12.045, -1.751, 20.736], [-14.409, 0.004, 20.736], [-15.423, -2.922, 20.736], [-16.774, 1.759, 20.736], [-17.787, -1.166, 20.736], [-18.801, -4.092, 20.736], [-20.152, 0.589, 20.736], [-21.165, -2.336, 20.736], [-22.179, -5.262, 20.736], [-23.53, -0.581, 20.736], [-13.396, 2.93, 20.736], [-10.356, -1.166, 23.193], [-12.72, 0.589, 23.193], [-13.734, -2.336, 23.193], [-15.085, 2.344, 23.193], [-16.098, -0.581, 23.193], [-17.112, -3.507, 23.193], [-18.463, 1.174, 23.193], [-19.476, -1.751, 23.193], [-20.49, -4.677, 23.193], [-21.841, 0.004, 23.193], [-22.854, -2.922, 23.193]]}, "structure_relaxed_by_DFT": {"cell_angstrom": [[-3.716, 6.436, 0.0], [-11.148, -6.436, 0.0], [0.0, 0.0, 28.693]], "elements": ["Ti", "Ti", "Ti", "Ti", "Ti", "Ti", "Si", "Si", "Si", "Si", "Si", "Si", "Ti", "Ti", "Ti", "Ti", "Ti", "Ti", "Ti", "Ti", "Ti", "Ti", "Si", "Si", "Si", "Si", "Si", "Si", "Ti", "Ti", "Ti", "Ti", "Ti", "Ti", "Ti", "Ti", "Ti", "Ti", "Si", "Si", "Si", "Si", "Si", "Si", "Ti", "Ti", "Ti", "Ti", "Ti", "Ti", "Ti", "Ti", "Ti", "Ti", "Si", "Si", "Si", "Si", "Si", "Si", "Ti", "Ti", "Ti", "Ti", "Li", "Li", "Li", "Li", "Li", "Li", "Li", "Li", "Li", "Li", "Li", "Li", "Li", "Li", "Li", "Li", "Li", "Li", "Li", "Li", "Li", "Li", "Li", "Li", "Li", "Li", "Li", "Li", "Li", "Li", "Li", "Li", "Li", "Li", "Li", "Li", "Li", "Li", "Li", "Li", "Li", "Li", "Li", "Li"], "positions_angstrom": [[-5.559, 0.001, 5.673], [-12.991, 0.001, 5.673], [-4.653, 4.814, 5.672], [-8.369, -1.622, 5.672], [-12.084, -4.812, 5.672], [-8.368, 1.624, 5.672], [-2.872, 0.001, 5.5], [-10.304, 0.001, 5.5], [-5.994, 2.489, 5.5], [-9.71, -3.947, 5.5], [-13.426, -2.487, 5.503], [-5.994, -2.487, 5.503], [-3.716, 2.146, 6.614], [-11.147, 2.146, 6.614], [-3.714, -2.144, 6.614], [-11.146, -2.144, 6.614], [-1.835, 0.001, 8.087], [-9.267, 0.001, 8.087], [-6.514, 1.591, 8.088], [-10.23, -4.845, 8.088], [-13.945, -1.59, 8.089], [-6.513, -1.59, 8.089], [-4.486, 0.0, 8.052], [-11.918, 0.0, 8.052], [-5.188, 3.886, 8.053], [-8.904, -2.55, 8.053], [-12.62, -3.885, 8.052], [-8.904, 2.551, 8.052], [-3.716, -2.145, 9.327], [-11.148, -2.145, 9.327], [-3.716, 2.145, 9.327], [-7.432, -4.291, 9.327], [-5.577, 0.0, 10.599], [-13.012, -0.001, 10.6], [-4.641, 4.83, 10.588], [-8.361, -1.606, 10.598], [-0.931, 1.607, 10.606], [-8.358, 1.607, 10.596], [-2.922, -0.002, 10.585], [-10.359, -0.002, 10.599], [-5.964, 2.536, 10.61], [-9.688, -3.903, 10.601], [-2.256, 3.905, 10.59], [-5.973, -2.532, 10.595], [-3.695, 2.128, 11.923], [-11.149, 2.147, 11.923], [-3.731, -2.137, 11.919], [-11.161, -2.152, 11.927], [-1.835, -0.016, 13.015], [-9.275, 0.001, 13.032], [-6.513, 1.584, 13.018], [-10.229, -4.839, 13.035], [-2.8, 4.834, 13.026], [-6.519, -1.591, 13.031], [-4.487, -0.013, 13.282], [-11.935, 0.003, 13.259], [-5.184, 3.883, 13.16], [-8.902, -2.537, 13.244], [-1.479, 2.534, 13.322], [-8.9, 2.546, 13.257], [-7.374, 4.243, 14.474], [-11.118, -2.122, 14.472], [-3.806, 2.161, 14.481], [-11.161, 2.157, 14.464], [-13.119, -3.0, 16.154], [-13.283, -0.133, 15.504], [-15.662, -1.584, 15.497], [-15.64, 1.189, 15.421], [-18.047, -0.044, 16.211], [-19.328, -5.028, 15.448], [-20.678, 0.051, 15.47], [-20.74, -2.719, 16.222], [-21.757, -6.312, 16.27], [-23.143, -1.367, 15.503], [-13.331, 2.668, 16.257], [-10.493, -1.663, 18.22], [-12.632, 0.731, 18.322], [-13.718, -1.927, 18.394], [-15.332, 2.067, 18.296], [-16.227, -0.71, 18.261], [-17.214, -3.599, 16.96], [-18.602, 1.698, 18.213], [-19.186, -1.791, 18.268], [-20.426, -4.827, 18.307], [-21.703, -0.066, 18.195], [-22.675, -2.941, 18.283], [-12.042, -1.748, 20.731], [-14.407, 0.007, 20.731], [-15.42, -2.918, 20.731], [-16.771, 1.762, 20.731], [-17.785, -1.163, 20.731], [-18.798, -4.089, 20.731], [-20.15, 0.592, 20.731], [-21.163, -2.333, 20.731], [-22.176, -5.259, 20.731], [-23.528, -0.578, 20.731], [-13.393, 2.932, 20.731], [-10.353, -1.163, 23.188], [-12.718, 0.592, 23.188], [-13.731, -2.333, 23.188], [-15.082, 2.347, 23.188], [-16.096, -0.578, 23.188], [-17.109, -3.504, 23.188], [-18.46, 1.177, 23.188], [-19.474, -1.748, 23.188], [-20.487, -4.674, 23.188], [-21.838, 0.007, 23.188], [-22.852, -2.918, 23.188]]}, "work_of_adhesion_is_capped": "The calculated work to part is larger than the metal's own work of cohesion, so the work of adhesion is the latter. The work to part is the interface's, and a margin of under about 0.1 J/m² doesn't settle which would break first.", "notes_on_the_results": {"warnings": ["The first layer's atoms have moved sideways against one another by 1.0 Å in rms, so that layer has turned or rearranged under the rest of the film, and the results are for that structure. In PET-MAD this placing takes 1.69 J/m² to part, against a median of 1.68 for all 16."]}, "run_times": ["search of a film's placings with PET-MAD (108 atoms): 126 s on 16 vCPUs (AMD EPYC).", "r²SCAN+rVV10 relaxation of a slab, 5 runs (44 to 108 atoms): 43 to 490 s each on 16 vCPUs (AMD EPYC, Intel Xeon)."]}